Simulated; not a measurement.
{"fragment": "Ni(PF3)2", "formula": "NiP2F6", "face": "NiAl(110)", "about": "Part of a network of reactions for the thermal atomic layer deposition of NiAl on itself. The slab was cut from the crystal at rev-vdW-DF2's lattice (a = 2.881 Å), and is 6.2 Å thick, with its lowest 50% of atoms held and Al and Ni outermost. In rev-vdW-DF2 it had the lowest surface energy of 8 endings of 5 low-index faces that aren't polar, each in its smallest cell, at chemical potentials midway between those of the film's equilibria with its two neighbouring solids. In rev-vdW-DF2's tests of this slab with Cl, CO and an adatom, a finer k-mesh than the energies' moved an energy of adsorption by up to 0.02 eV (1.2%), a wider cell (where the site was the same) by 0.01 eV (1.1%), and more held layers by 0.04 eV (2.9%), where the percentages are of those energies' mean size.", "method": "Plane-wave PAW DFT. rev-vdW-DF2 made the structures and vibrations, from starts that learned potentials proposed, and r²SCAN+rVV10, optB88-vdW and RPBE are single points on those structures. optB88-vdW is close kin to rev-vdW-DF2, so their agreement shows little, and RPBE has no dispersion, so it binds large fragments too weakly. A star marks what is adsorbed. Each fragment is alone in its cell on a clean face, where a film that grows is crowded and rough. Energies are electronic, with no zero-point energy unless they say so. The slab is Al32Ni32, with its lowest 32 atoms held, in a cell of 0.94 nm² by 25 Å, with a dipole correction. Its k-mesh is 2×2 shifted for structures and 3×3 for energies, which are extrapolated from a Gaussian smearing of 0.2 eV. Each energy had a search for lower electronic states. rev-vdW-DF2's also tested for a magnet, and the other methods have spin only where it found one. Free molecules and solids were relaxed in rev-vdW-DF2 too, in cells and meshes of their own, and each method has one cutoff for them and the slab. Atoms count as bonded within 1.22 times the sum of their covalent radii plus 0.1 Å, and hollows of different stacking aren't told apart. Wavenumbers are with the slab held still, so by the reduced mass the stretch of a bond to one of its atoms is too low, by up to about half where that atom is much the lighter.", "search": "The learned potential PET-MAD relaxed 112 starts, which were made by docking it at random sites. It then tried 96 changes to the lowest. Another learned potential relaxed 144 more starts. DFT relaxed 5 of the proposed structures.", "known_errors": ["Against 9 binding energies of H, O and small molecules on Ru, Rh and Ir, derived from measurements, the mean absolute error was 0.33 eV (29% of the mean size) in rev-vdW-DF2, 0.49 (43%) in r²SCAN+rVV10, 0.33 (29%) in optB88-vdW and 0.29 (25%) in RPBE. In rev-vdW-DF2, all of them were too strong. RPBE's error is mostly that of NH₃ and two alkanes, which it binds too weakly or not at all. In rev-vdW-DF2, 7 differences between them of over 0.2 eV (0.61 on average) were 25% off, and 100% had the right sign. So rev-vdW-DF2 missed our pass mark (0.2 eV and 25%, with differences under 50% off and 85% right in sign). Trends between faces are barely tested. No measured case had a halogen, a precursor or a large ligand, or was on Mo or a compound.", "In all 26 whole reactions that were checked against tabulated enthalpies (of metal halides, carbonyls and RuO₄), all four methods put the way from the gaseous precursor to the film too far uphill, by a mean 1.6 to 1.9 eV a molecule (47% to 57% of the mean size). Their spread doesn't show this error, and how it's shared among the steps is unknown.", "A random 75 early fragments were searched again, about three times as hard and from another seed. In rev-vdW-DF2 that found a state over 0.1 eV lower (3% of a mean formation energy) in 6 of them, by at most 0.8 eV. The larger ones among them had had about 50 to 65 starts on PET-MAD, where later ones have 112."], "first_starts_that_became_something_else_on_PET-MAD": {"Ni(PF2)(PF3)* + F*": 27, "Ni(PF)(PF3)* + 2 F*": 8, "Ni(PF2)F(PF3)*": 6, "NiP(PF3)* + 3 F*": 3, "others": 8}, "formation_energy_eV": {"reaction": "Ni(solid) + 6 HF(g) + 2 PH3(g) → Ni(PF3)2* + 6 H2(g)", "rev-vdW-DF2": -4.62, "r²SCAN+rVV10": -5.05, "optB88-vdW": -4.95, "RPBE": -2.91, "range": "2.14 eV, 49% of their mean size (0.43 eV without RPBE)", "signs": "agree"}, "in_rev-vdW-DF2": {"bonded": "Ni to 2 Al and 2 Ni", "bonds_to_the_slab_Å": {"Ni1–Ni(s)": [2.41, 2.41], "Ni1–Al(s)": [2.62, 2.62]}, "own_bonds_Å": {"Ni1–P3": 2.08, "F2–P3": 1.59, "P3–F4": 1.58, "P3–F5": 1.59, "Ni1–P7": 2.08, "F6–P7": 1.59, "P7–F8": 1.58, "P7–F9": 1.59}, "bader_charge_e": -0.48, "bader_charges_e": {"Ni1": -0.29, "F2": -0.81, "P3": 2.32, "F4": -0.79, "F5": -0.81, "F6": -0.81, "P7": 2.32, "F8": -0.79, "F9": -0.81}, "work_function_eV": {"clean": 4.89, "with_it": 5.26}, "d_band_centre_of_the_bonded_atoms_when_clean_eV": -1.53, "largest_move_of_a_slab_atom_Å": 0.12, "wavenumbers_cm-1": "22 26 40 41 43 76 83 99 120 165 166 203 221 305 306 328 342 351 356 484 493 770 788 790 791 791 847", "poses_and_their_eV_above_it_on_the_structures_mesh": [["Ni to 2 Al and 2 Ni", 0.0], ["Ni to 2 Al", 0.34]], "structure_Å": "Ni1 0.00 0.00 1.74; F2 -0.57 -2.92 2.96; P3 -0.95 -1.38 2.98; F4 -0.81 -1.19 4.54; F5 -2.53 -1.54 2.97; F6 2.53 1.54 2.97; P7 0.95 1.38 2.98; F8 0.81 1.19 4.54; F9 0.57 2.92 2.96; Al(s) -1.65 1.16 0.07; Al(s) 1.65 -1.16 0.07; Ni(s) 0.89 1.25 -0.11; Ni(s) -0.89 -1.25 -0.11"}, "run_times": ["a search for a fragment's poses with the learned potential PET-MAD (73 atoms): 743 s on 16 vCPUs (AMD EPYC).", "relaxations with a learned potential, and not DFT (73 atoms): 31 s on one shared H100.", "rev-vdW-DF2 relaxation of a slab, 6 runs (64 to 73 atoms): 23 to 268 s each on 16 vCPUs (AMD EPYC).", "rev-vdW-DF2 single point on a slab, with a search for lower electronic states, 3 runs (64 to 73 atoms): 12 to 278 s each on 16 vCPUs (AMD EPYC).", "r²SCAN+rVV10 single point on a slab, with a search for lower electronic states, 2 runs (64 to 73 atoms): 68 to 150 s each on 16 vCPUs (AMD EPYC, Intel Xeon).", "optB88-vdW single point on a slab, with a search for lower electronic states, 2 runs (64 to 73 atoms): 25 to 52 s each on 16 vCPUs (AMD EPYC).", "RPBE single point on a slab, with a search for lower electronic states, 2 runs (64 to 73 atoms): 17 to 40 s each on 16 vCPUs (AMD EPYC).", "rev-vdW-DF2 force constants of an adsorbate by finite differences in the DFT code, 2 runs (73 atoms): 342 to 343 s each on 16 vCPUs (AMD EPYC)."]}